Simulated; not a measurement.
{"formula": "KTl2TaSe4", "space_group": "I-42m", "property": "spin–orbit splittings at the band edges", "method": {"name": "r²SCAN with spin–orbit coupling", "program": "dft", "known_error": "In our tests on 11 semiconductors with no atom heavier than tellurium, r²SCAN's split-off energies were typically 5% under the measured ones (in Carrier and Wei, arXiv:cond-mat/0403409), while its gaps are usually too narrow, and its spin splittings have had only one test against measurement (Sakano et al., arXiv:1205.3005)."}, "notes": ["The bands, and so the gap, were made self-consistent with spin–orbit coupling, with no atom moved.", "Coordinates of k are in the reciprocal axes of the conventional cell.", "The remaining notes are on the crystal's structure and ground state.", "The gap in r²SCAN+rVV10 is typically 20 to 30% too narrow, by our tests.", "With spin–orbit coupling a gap in r²SCAN+rVV10 is usually too narrow, so it needn't be nearer the real one than the gap without."], "values": {"r²SCAN_gap_without_the_coupling_eV": 2.42, "r²SCAN_gap_with_the_coupling_eV": 2.16, "valence_top_at": "near k = (0.48, 0.48, 0)", "conduction_bottom_at": "near k = (0.83, 0.17, 0)", "valence_spin_splitting_meV": 25, "valence_spin_splitting_coefficient_α_eV_Å": 0.53, "conduction_spin_splitting_meV": 310, "conduction_spin_splitting_coefficient_α_eV_Å": 1.1}, "structure": {"cell": {"a": 7.874, "c": 7.923}, "sites": [["K", "2a", 0, 0, 0], ["Tl", "4c", 0, 0.5, 0], ["Ta", "2b", 0, 0, 0.5], ["Se", "8i", 0.1792, 0.1792, 0.331]], "relaxed_in": "r²SCAN+rVV10", "starting_structure": "a calculated one from the Open Quantum Materials Database"}, "ground_state": {"method": "r²SCAN+rVV10", "program": "dft", "energy_above_hull_meV_per_atom": 0, "magnetic_order": "none"}, "notes_on_the_results": {"notes": ["Without the coupling, neither edge is a threefold level that lies clear of the other bands, so no split-off energy is given.", "Spins at the valence edge: the band's two branches lie 25 meV apart. The edge lies 0.023 Å⁻¹ from the zone-boundary point k = (0.5, 0.5, 0), where time reversal makes them meet, and 3.9 meV higher than the band there. Near that point they part by 2αk, with a linear coefficient α of 0.53 eV Å along [1 1 0] and next to nothing across it. The spins keep mostly to one axis, along [1 −1 0]. Their component along it makes up 100% of their squared length, with each direction of k weighted by its splitting squared. The points that are equivalent to it, or nearly, have other axes, and over them all the share is 50%. Rashba's pattern makes up 54% of the spins' squared length, with the same weights.", "Spins at the conduction edge: the band's two branches lie 306 meV apart. The edge lies 0.188 Å⁻¹ from the zone-boundary point k = (0, 0, 1), where time reversal makes them meet, and 112 meV lower than the band there. Near that point they part by 2αk, with a linear coefficient α of 1.05 eV Å across [0 0 1] and next to nothing along it. The spins turn the opposite way to k as k goes round the point, in Dresselhaus's pattern. Their component along any one axis makes up at most 50% of their squared length, with each direction of k weighted by its splitting squared. Rashba's pattern makes up 0% of the spins' squared length, with the same weights."]}, "run_times": {"this_property": ["r²SCAN single point, 2 runs (8 atoms): 10 s (32 k-points) and 22 s (192 k-points) on 4 vCPUs (Intel Xeon).", "r²SCAN single point with band energies, 3 runs (8 atoms, 32 k-points): from 15 s (bands at 11 k-points) to 27 s (bands at 35 k-points) on 4 vCPUs (Intel Xeon), summing to 58 s.", "r²SCAN+SOC single point with band energies (8 atoms, 32 k-points, with a search for the band edges over many further k-points): 33 s on 16 vCPUs (AMD EPYC).", "Together these used 15 vCPU-minutes."]}}